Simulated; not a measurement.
{"formula": "NbIBr3", "space_group": "Immm", "property": "spin–orbit splittings at the band edges", "method": {"name": "r²SCAN with spin–orbit coupling", "program": "dft", "known_error": "In our tests on 11 semiconductors with no atom heavier than tellurium, r²SCAN's split-off energies were typically 5% under the measured ones (in Carrier and Wei, arXiv:cond-mat/0403409), while its gaps are usually too narrow, and its spin splittings have had only one test against measurement (Sakano et al., arXiv:1205.3005)."}, "notes": ["The bands, and so the gap, were made self-consistent with spin–orbit coupling, with no atom moved.", "The crystal has an inversion, which with time reversal keeps every level twofold, so no band's spins are split.", "Coordinates of k are in the reciprocal axes of the conventional cell."], "caution": "The crystal's structure or ground state is in some doubt; see the notes after the results.", "values": {"r²SCAN_gap_without_the_coupling_eV": 1.06, "r²SCAN_gap_with_the_coupling_eV": 0.97, "valence_top_at": "Γ", "conduction_bottom_at": "near k = (0, 0.17, 0)", "valence_spin_splitting_meV": 0, "valence_spin_splitting_coefficient_α_eV_Å": 0, "conduction_spin_splitting_meV": 0, "conduction_spin_splitting_coefficient_α_eV_Å": 0}, "structure": {"cell": {"a": 7.411, "b": 8.531, "c": 9.799}, "sites": [["Nb", "4e", 0.2922, 0, 0], ["I", "4i", 0, 0, 0.1991], ["Br", "4j", 0.5, 0, 0.2106], ["Br", "8n", 0.2575, 0.2876, 0]], "relaxed_in": "r²SCAN+rVV10", "starting_structure": "a calculated one, made by putting other elements into a structure from the Materials Project or the Crystallography Open Database and relaxing it with the learned potential PET-OMat"}, "ground_state": {"method": "r²SCAN+rVV10", "program": "dft", "energy_above_hull_meV_per_atom": 4, "magnetic_order": "none"}, "notes_on_the_results": {"notes": ["Without the coupling, neither edge is a threefold level that lies clear of the other bands, so no split-off energy is given.", "The remaining notes are on the crystal's structure and ground state.", "At its size, the gap in r²SCAN+rVV10 is typically 20 to 40% too narrow, by our tests, and can be under half the real one."]}, "run_times": {"this_property": ["r²SCAN single point, 2 runs (10 atoms): 10 s (3×3×3 k-mesh) and 24 s (5×5×5 k-mesh) on 4 vCPUs (Intel Xeon).", "r²SCAN single point with band energies, 4 runs (10 atoms, 3×3×3 k-mesh): from 11 s (bands at 13 k-points) to 27 s (bands at 53 k-points) on 4 vCPUs (Intel Xeon), summing to 68 s.", "r²SCAN+SOC single point with band energies (10 atoms, 3×3×3 k-mesh, with a search for the band edges over many further k-points): 11 s on 16 vCPUs (Intel Xeon).", "Together these used 9.7 vCPU-minutes."]}}